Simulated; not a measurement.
{"formula": "C15H14O6", "space_group": "P2_1", "property": "orbital make-up of the electronic states", "method": {"name": "r²SCAN+rVV10, with Löwdin's projections of the states", "program": "our DFT code", "known_error": "In our tests on 61 crystals, our DFT code and VASP agreed within 0.05 eV on a centre and 1 point on a share nine times in ten, but another choice of orbitals often changes a share by 10 to 60% of itself, and typically moves a centre by 0.1 eV, or by 0.3 for an early metal's d and 0.7 for a metal's p."}, "notes": ["Our DFT code projects the states on free atoms' orbitals, made orthogonal by Löwdin's method, and our own script averages over energy, so counts and shares are approximate.", "A shell's centre is the mean energy of the middle 80% of its filled states, over all its element's atoms, and its marks are the means around their 10% and 90% points. Its count includes its share of the bonds, so a formally empty shell has one too.", "What a shell has below the lowest energy that is counted, as in the 2s bands of N, O and F, is left out, so its count can be short.", "Energies are from the valence-band top, and states are counted down to −12 eV. A shell may have gaps between its marks, so its centre is a mean and needn't be a level. Weight in a distant band can pull a mark far out, and the centre too.", "The shares of the highest filled and the lowest empty state are means over any states that are degenerate with them. Those within 0.3 eV can differ, since a flatter band nearby can outweigh that state.", "The rest of the states lies in shells that aren't named, such as most elements' outer s, or in no orbital, as between the atoms.", "The remaining notes are on the crystal's structure and ground state.", "In a crystal of molecules, the gap in r²SCAN+rVV10 was typically 35 to 45% narrower than by G₀W₀ in our tests."], "caution": "The crystal's structure or ground state is in some doubt; see the notes after the results.", "structure": {"cell": {"a": 8.181, "b": 7.469, "c": 10.198, "beta": 96.73}, "sites": [["C", "2a", 0.005, -0.0129, 0.2234], ["C", "2a", 0.0471, 0.4427, 0.4422], ["C", "2a", 0.0574, 0.9019, 0.3574], ["C", "2a", 0.13, 0.983, 0.5824], ["C", "2a", 0.1331, 0.979, 0.1273], ["C", "2a", 0.1828, 0.8026, 0.0791], ["C", "2a", 0.1963, 0.9916, 0.4515], ["C", "2a", 0.2071, 1, 0.704], ["C", "2a", 0.2409, 0.1414, 0.1234], ["C", "2a", 0.3482, 0.771, 0.0334], ["C", "2a", 0.3725, 0.913, 0.4527], ["C", "2a", 0.3884, 0.7822, 0.345], ["C", "2a", 0.4835, 0.8516, 0.26], ["C", "2a", 0.5011, 0.7917, 0.1257], ["C", "2a", 0.4522, 0.5242, 0.6874], ["H", "2a", -0.0317, 0.1261, 0.2373], ["H", "2a", 0.1046, 0.4153, 0.82], ["H", "2a", 0.0842, 0.7603, 0.3439], ["H", "2a", 0.126, 0.6824, 0.1145], ["H", "2a", 0.1391, 0.9871, 0.7888], ["H", "2a", 0.1665, 0.25, 0.0757], ["H", "2a", 0.2053, 0.1325, 0.4232], ["H", "2a", 0.285, 0.1891, 0.2223], ["H", "2a", 0.3386, 0.0223, 0.7225], ["H", "2a", 0.3459, 0.1157, 0.0694], ["H", "2a", 0.325, 0.6549, 0.337], ["H", "2a", 0.356, 0.7887, 0.9285], ["H", "2a", 0.4143, 0.8588, 0.5503], ["H", "2a", 0.3868, 0.3279, 0.9155], ["O", "2a", 0.0873, 0.4055, 0.5711], ["O", "2a", 0.0714, 0.9142, 0.9968], ["O", "2a", 0.149, 0.4388, 0.3648], ["O", "2a", 0.3608, 0.6292, 0.7317], ["O", "2a", 0.4359, 0.6182, 0.0901], ["O", "2a", 0.4837, 0.0557, 0.4278]], "relaxed_in": "r²SCAN+rVV10", "starting_structure": "a measured one from the Crystallography Open Database"}, "values": {"filled_shells": {"C 2p": {"electrons_per_atom": 2.6, "centre_eV": -4.6, "lower_mark_eV": -9.1, "upper_mark_eV": -0.9}, "H 1s": {"electrons_per_atom": 0.7, "centre_eV": -4.94, "lower_mark_eV": -9.7, "upper_mark_eV": -1.6}, "O 2p": {"electrons_per_atom": 4.5, "centre_eV": -3.2, "lower_mark_eV": -7.7, "upper_mark_eV": -0.4}}, "shares_within_0.3_eV_of_the_valence_band_top_percent": {"O 2p": 53, "C 2p": 39, "H 1s": 6, "the rest": 2}, "shares_within_0.3_eV_of_the_conduction_band_bottom_percent": {"C 2p": 74, "O 2p": 18, "H 1s": 3, "the rest": 5}, "shares_of_the_highest_filled_state_percent": {"C 2p": 51, "O 2p": 41, "H 1s": 6, "the rest": 2}, "shares_of_the_lowest_empty_state_percent": {"C 2p": 73, "O 2p": 19, "H 1s": 3, "the rest": 5}}, "ground_state": {"method": "r²SCAN+rVV10", "program": "our DFT code", "energy_above_hull_meV_per_atom": 313, "magnetic_order": "none"}, "notes_on_the_results": {"notes": ["The remaining notes are on the crystal's structure and ground state.", "The crystal's relaxation moved far from the starting structure.", "Its volume ends 7% smaller and its cell's a ends 8% shorter than in the measured structure from which it began. The calculation leaves out thermal and zero-point expansion."]}, "run_times": {"this_property": ["Our DFT code, r²SCAN+rVV10 single point with density of states (70 atoms, 36 k-points, 336-point k-mesh for the density of states): 3.9 min on 16 vCPUs (AMD EPYC)."]}}